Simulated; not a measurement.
{"material": "amorphous B₂O₃ on InAs", "family": "amorphous insulators on silicon, germanium and other cubic channels", "design": {"channel": "InAs", "host": "B", "guest": null, "share": 0.2, "nitrogen": 0}, "what": "one periodic stack of amorphous B₂O₃ and InAs(001), with two interfaces", "formula": "In48As40B78O129", "method": "A stack is periodic, with two abrupt interfaces on InAs(001), and has no native oxide, interlayer, hydrogen or fixed charge. Both of the channel's faces end in In. The insulator has just enough extra anions to take the electrons of the faces' cut bonds. The insulator was melted and quenched between the faces by the learned potential PET-MAD, with every mass set to 25 u, under restraints that keep the channel whole, its back bonds free of anions, the anions apart and the film unpolarised. Then r²SCAN relaxed it for up to about eight steps at one k-point, with the channel's inner planes held, and lined up the two sides by the potentials at their atoms. The insulator's edges are medians over 6 cells of the glass alone, which PET-MAD quenched and r²SCAN relaxed. They are from PBE0 with 1/ε∞ of exact exchange, in one snapshot of PET-MAD's zero-point and 300 K vibrations. The channel's edges are HSE06's at r²SCAN's lattice, with the valence edge raised as spin–orbit coupling raises r²SCAN's. The code is our DFT code, but for the channel's lattice and spin–orbit shift and the glass's ε∞, which are VASP's.", "check_against_measurements": {"summary": "This method failed its check, against internal photoemission from one group on 12 channels and photoemission from seven groups on silicon. Between channels, a change in the insulator's conduction edge over the channel's valence edge was 0.68 eV off (root mean square), where 0.5 was allowed and predicting no change gives 0.70. A change of insulator was 0.69 eV off for electrons, against 0.64, and 0.87 for holes, against 0.92. Without silica, both were about twice as far off as predicting no change. Against internal photoemission, the conduction edges of insulators other than silica lay 0.5 eV too low on silicon, on average, and 0.5 eV too high on germanium. Barriers for holes were 0.7 eV too high on average, and Al₂O₃'s and HfO₂'s on silicon 0.9 to 2.3 eV too high. Nine of the alloy channels weren't compared, SiGe among them. The channel's gap, which the barrier for electrons subtracts, is unchecked, as are the density, the permittivity and the bonds.", "properties": {}}, "caveats": ["The potential feels no long-range field, and it sets where the ions near the interface end up, and so the interface's dipole. Melting eight pairs again in r²SCAN moved their mean barriers by up to 0.7 eV, and the standard errors leave that out.", "A stack has a gap if r²SCAN gives it over 0.3 eV at its one k-point. The others are averaged in, and the mean is unsound if they are the majority.", "By our own rule, a cell is partly crystallised if its cations' strongest Bragg peak is over half a perfect crystal's. Glassy ones have 0.15 to 0.4 of it, and some lie between.", "The hybrid's gaps of these glasses can miss those of real films by about 2 eV either way. Silica's is 9.9 eV against a measured 8.9 (Afanas'ev and Stesmans, 2000)."], "this_stack": {"electron_barrier_ev": 5.694, "hole_barrier_ev": 4.453, "r2scan_gap_at_one_k_point_ev": 1.241}, "mean_of_all_stacks": {"electron_barrier_ev": 5.715, "hole_barrier_ev": 4.433, "percent_with_a_gap": 90.0}, "partly_crystallised": false, "strongest_bragg_peak_of_the_cations": 0.09, "mean_atom_of_the_channel_faces": {"bonds_to_insulator_anions": 2.438, "bonds_to_insulator_cations": 0.062, "bonds_along_the_face": 0.0, "share_with_under_four_bonds": 0.0}, "largest_force_left_ev_angstrom": 0.612, "quench_ps": 13.8, "structure_from_learned_potential": {"lattice_angstrom": [[12.219, 0.0, 0.0], [0.0, 12.219, 0.0], [0.0, 0.0, 36.572]], "sites_fractional": [["In", 0.9847, 0.9871, 0.4118], ["In", 0.2369, 0.2613, 0.4165], ["In", 0.0256, 0.5313, 0.4165], ["In", 0.2247, 0.7326, 0.4203], ["In", 0.4529, 0.9544, 0.4104], ["In", 0.753, 0.3249, 0.436], ["In", 0.5012, 0.5138, 0.4192], ["In", 0.7637, 0.7474, 0.4142], ["As", 0.1152, 0.3769, 0.3728], ["As", 0.3651, 0.1248, 0.3775], ["As", 0.1238, 0.8704, 0.3731], ["As", 0.3706, 0.6297, 0.3762], ["As", 0.6215, 0.3746, 0.3801], ["As", 0.8609, 0.1403, 0.3831], ["As", 0.6237, 0.8709, 0.377], ["As", 0.8805, 0.6224, 0.3718], ["In", 0.9916, 0.2426, 0.3352], ["In", 0.2465, 0.999, 0.3333], ["In", 0.001, 0.7507, 0.3317], ["In", 0.2495, 0.4987, 0.3344], ["In", 0.4971, 0.2426, 0.3352], ["In", 0.7523, 0.0082, 0.3368], ["In", 0.4998, 0.7476, 0.3338], ["In", 0.7486, 0.4966, 0.3342], ["As", 0.125, 0.125, 0.2923], ["As", 0.375, 0.375, 0.2923], ["As", 0.125, 0.625, 0.2923], ["As", 0.375, 0.875, 0.2923], ["As", 0.625, 0.125, 0.2923], ["As", 0.875, 0.375, 0.2923], ["As", 0.625, 0.625, 0.2923], ["As", 0.875, 0.875, 0.2923], ["In", 0.0, 0.0, 0.2506], ["In", 0.25, 0.25, 0.2506], ["In", 0.0, 0.5, 0.2506], ["In", 0.25, 0.75, 0.2506], ["In", 0.5, 0.0, 0.2506], ["In", 0.75, 0.25, 0.2506], ["In", 0.5, 0.5, 0.2506], ["In", 0.75, 0.75, 0.2506], ["As", 0.125, 0.375, 0.2088], ["As", 0.375, 0.125, 0.2088], ["As", 0.125, 0.875, 0.2088], ["As", 0.375, 0.625, 0.2088], ["As", 0.625, 0.375, 0.2088], ["As", 0.875, 0.125, 0.2088], ["As", 0.625, 0.875, 0.2088], ["As", 0.875, 0.625, 0.2088], ["In", 0.0, 0.25, 0.1671], ["In", 0.25, 0.0, 0.1671], ["In", 0.0, 0.75, 0.1671], ["In", 0.25, 0.5, 0.1671], ["In", 0.5, 0.25, 0.1671], ["In", 0.75, 0.0, 0.1671], ["In", 0.5, 0.75, 0.1671], ["In", 0.75, 0.5, 0.1671], ["As", 0.125, 0.125, 0.1253], ["As", 0.375, 0.375, 0.1253], ["As", 0.125, 0.625, 0.1253], ["As", 0.375, 0.875, 0.1253], ["As", 0.625, 0.125, 0.1253], ["As", 0.875, 0.375, 0.1253], ["As", 0.625, 0.625, 0.1253], ["As", 0.875, 0.875, 0.1253], ["In", 0.0078, 0.9908, 0.0848], ["In", 0.2567, 0.2448, 0.0841], ["In", 0.0003, 0.5012, 0.0828], ["In", 0.2506, 0.7504, 0.0837], ["In", 0.4997, 0.0036, 0.0826], ["In", 0.7519, 0.2479, 0.0853], ["In", 0.5037, 0.4972, 0.0831], ["In", 0.7475, 0.7566, 0.0827], ["As", 0.1223, 0.3615, 0.0442], ["As", 0.3916, 0.1416, 0.0406], ["As", 0.1367, 0.8809, 0.0393], ["As", 0.3798, 0.6277, 0.0406], ["As", 0.6335, 0.3748, 0.0418], ["As", 0.8848, 0.1224, 0.0477], ["As", 0.631, 0.888, 0.0381], ["As", 0.8845, 0.6414, 0.043], ["In", 0.9647, 0.2691, 0.0011], ["In", 0.2682, 0.0136, 0.0007], ["In", 0.026, 0.7403, 0.9988], ["In", 0.2354, 0.5014, 0.0083], ["In", 0.5211, 0.2666, 0.9919], ["In", 0.7329, 0.06, 0.0012], ["In", 0.4841, 0.7794, 0.0015], ["In", 0.7801, 0.4889, 0.0066], ["B", 0.4417, 0.3982, 0.9297], ["O", 0.1473, 0.1692, 0.4515], ["O", 0.5401, 0.3378, 0.8287], ["O", 0.9992, 0.3462, 0.6249], ["O", 0.4807, 0.2202, 0.5993], ["O", 0.0936, 0.5116, 0.6337], ["O", 0.5384, 0.4078, 0.9101], ["B", 0.8225, 0.8609, 0.5697], ["O", 0.7354, 0.0858, 0.9347], ["B", 0.816, 0.1651, 0.9412], ["B", 0.1289, 0.9532, 0.9216], ["B", 0.0799, 0.4179, 0.9048], ["B", 0.7776, 0.7032, 0.8105], ["B", 0.2788, 0.6951, 0.6751], ["O", 0.0207, 0.3267, 0.8999], ["B", 0.5852, 0.0403, 0.7547], ["O", 0.0789, 0.8631, 0.583], ["O", 0.7587, 0.3872, 0.6461], ["B", 0.0903, 0.4015, 0.6375], ["O", 0.516, 0.4718, 0.4808], ["O", 0.8722, 0.0618, 0.7259], ["O", 0.4966, 0.7974, 0.7102], ["B", 0.3353, 0.5082, 0.7833], ["B", 0.6236, 0.6231, 0.9571], ["O", 0.2637, 0.5802, 0.7984], ["O", 0.3666, 0.8775, 0.9754], ["O", 0.3366, 0.907, 0.7173], ["O", 0.5403, 0.938, 0.7529], ["B", 0.6697, 0.4398, 0.6609], ["O", 0.2658, 0.4689, 0.6876], ["O", 0.9859, 0.0359, 0.8328], ["B", 0.0577, 0.2798, 0.5218], ["O", 0.7706, 0.7165, 0.7134], ["O", 0.5326, 0.2526, 0.538], ["O", 0.6774, 0.7433, 0.8219], ["B", 0.0472, 0.1849, 0.6948], ["O", 0.109, 0.4605, 0.9392], ["O", 0.1566, 0.9438, 0.8204], ["B", 0.1372, 0.6576, 0.5341], ["O", 0.7594, 0.9058, 0.7125], ["O", 0.5244, 0.1244, 0.7684], ["B", 0.642, 0.3034, 0.8382], ["B", 0.6387, 0.4573, 0.5673], ["O", 0.345, 0.382, 0.9103], ["O", 0.2058, 0.6649, 0.6488], ["B", 0.2247, 0.0682, 0.6045], ["O", 0.6846, 0.5407, 0.5866], ["B", 0.2062, 0.2206, 0.5643], ["O", 0.3438, 0.7074, 0.8405], ["O", 0.8915, 0.2012, 0.8254], ["O", 0.5464, 0.1443, 0.4844], ["O", 0.8692, 0.2658, 0.4806], ["O", 0.3108, 0.2521, 0.572], ["O", 0.4045, 0.4485, 0.8053], ["O", 0.3518, 0.5619, 0.4698], ["B", 0.6142, 0.2771, 0.6901], ["B", 0.3896, 0.8024, 0.8239], ["O", 0.1449, 0.1519, 0.7079], ["O", 0.2268, 0.5954, 0.543], ["O", 0.955, 0.7824, 0.9515], ["O", 0.6476, 0.4613, 0.5307], ["O", 0.4161, 0.5527, 0.5311], ["O", 0.4272, 0.2123, 0.9006], ["B", 0.9887, 0.7809, 0.6593], ["B", 0.7295, 0.711, 0.7474], ["B", 0.2984, 0.999, 0.7339], ["O", 0.7842, 0.6626, 0.775], ["O", 0.548, 0.6937, 0.956], ["O", 0.1716, 0.3398, 0.6531], ["B", 0.2376, 0.927, 0.7943], ["O", 0.445, 0.0358, 0.5278], ["B", 0.4807, 0.0581, 0.4935], ["B", 0.9293, 0.7766, 0.8517], ["O", 0.2942, 0.2776, 0.6983], ["O", 0.9207, 0.4251, 0.9913], ["B", 0.335, 0.6183, 0.547], ["B", 0.1166, 0.2741, 0.7915], ["B", 0.2538, 0.1771, 0.7078], ["B", 0.5708, 0.2362, 0.5039], ["B", 0.8328, 0.9928, 0.5216], ["O", 0.9709, 0.2247, 0.7196], ["O", 0.7096, 0.4751, 0.4692], ["O", 0.9219, 0.7631, 0.8885], ["O", 0.6902, 0.0588, 0.7444], ["O", 0.9679, 0.7933, 0.4909], ["O", 0.1844, 0.9791, 0.6214], ["B", 0.6259, 0.4322, 0.4946], ["B", 0.7666, 0.2759, 0.6495], ["O", 0.0114, 0.6721, 0.6554], ["B", 0.4775, 0.3662, 0.7991], ["O", 0.5522, 0.0711, 0.914], ["O", 0.8215, 0.1012, 0.5106], ["O", 0.0441, 0.898, 0.9074], ["B", 0.0495, 0.9432, 0.8291], ["O", 0.8201, 0.9171, 0.4945], ["B", 0.2608, 0.6448, 0.8289], ["O", 0.3578, 0.8462, 0.9101], ["B", 0.9467, 0.3501, 0.4738], ["O", 0.0705, 0.9929, 0.4596], ["B", 0.9768, 0.8124, 0.917], ["O", 0.2693, 0.1226, 0.9585], ["O", 0.9849, 0.1952, 0.5269], ["O", 0.6286, 0.7633, 0.7581], ["B", 0.1059, 0.615, 0.6466], ["O", 0.1399, 0.6148, 0.9771], ["B", 0.8141, 0.2331, 0.8009], ["B", 0.0451, 0.726, 0.4757], ["O", 0.922, 0.4107, 0.4444], ["B", 0.2133, 0.1346, 0.927], ["O", 0.8491, 0.9645, 0.5568], ["B", 0.5514, 0.8383, 0.7385], ["B", 0.9595, 0.2498, 0.6387], ["B", 0.4037, 0.93, 0.5336], ["O", 0.9947, 0.8459, 0.833], ["B", 0.6797, 0.593, 0.6197], ["O", 0.7129, 0.8419, 0.5741], ["B", 0.1334, 0.5878, 0.8778], ["O", 0.3416, 0.8787, 0.508], ["O", 0.1283, 0.6372, 0.9124], ["O", 0.6998, 0.5548, 0.9595], ["O", 0.8321, 0.2199, 0.7641], ["B", 0.282, 0.4944, 0.4485], ["O", 0.1246, 0.6805, 0.4977], ["B", 0.8917, 0.1843, 0.5071], ["B", 0.3905, 0.9163, 0.8821], ["O", 0.3474, 0.7816, 0.6688], ["O", 0.3651, 0.7054, 0.5674], ["O", 0.5891, 0.3731, 0.5864], ["O", 0.8008, 0.6478, 0.4598], ["O", 0.551, 0.733, 0.5827], ["O", 0.261, 0.0232, 0.4714], ["O", 0.7028, 0.703, 0.6194], ["B", 0.5344, 0.2834, 0.574], ["O", 0.0536, 0.7042, 0.439], ["O", 0.3188, 0.3918, 0.4418], ["O", 0.3414, 0.495, 0.7464], ["O", 0.1956, 0.5491, 0.4337], ["B", 0.245, 0.3624, 0.6807], ["O", 0.6022, 0.3881, 0.6852], ["O", 0.2325, 0.2237, 0.9045], ["O", 0.3176, 0.8537, 0.7972], ["B", 0.7133, 0.5835, 0.456], ["O", 0.025, 0.1805, 0.6585], ["O", 0.6906, 0.2199, 0.6698], ["O", 0.8521, 0.2212, 0.6344], ["O", 0.8667, 0.7051, 0.8311], ["B", 0.1233, 0.5713, 0.9424], ["B", 0.592, 0.7571, 0.7988], ["O", 0.151, 0.2875, 0.5407], ["O", 0.0818, 0.1898, 0.8101], ["B", 0.6222, 0.1274, 0.9386], ["O", 0.7175, 0.2806, 0.8113], ["O", 0.3302, 0.1006, 0.6125], ["B", 0.891, 0.8566, 0.4736], ["O", 0.628, 0.6212, 0.4344], ["O", 0.8142, 0.2043, 0.9763], ["O", 0.6166, 0.2509, 0.9362], ["B", 0.312, 0.8735, 0.9423], ["B", 0.9861, 0.1423, 0.8231], ["B", 0.1057, 0.9012, 0.6171], ["B", 0.4535, 0.1019, 0.9013], ["O", 0.8938, 0.817, 0.6753], ["O", 0.2023, 0.9021, 0.9459], ["O", 0.1567, 0.3488, 0.7737], ["O", 0.652, 0.5459, 0.652], ["O", 0.1401, 0.0591, 0.9128], ["B", 0.522, 0.2234, 0.7501], ["O", 0.3303, 0.8581, 0.4409], ["O", 0.6642, 0.2937, 0.8749], ["O", 0.3253, 0.0982, 0.7185], ["B", 0.8112, 0.8135, 0.6993], ["O", 0.2886, 0.6457, 0.7089], ["B", 0.3748, 0.1886, 0.5948], ["O", 0.034, 0.3614, 0.4965], ["B", 0.3316, 0.9308, 0.4729], ["O", 0.4273, 0.8825, 0.8501], ["O", 0.0465, 0.2248, 0.9549], ["O", 0.1629, 0.1281, 0.5797], ["O", 0.0584, 0.6855, 0.5589], ["O", 0.2329, 0.9948, 0.7639], ["O", 0.8783, 0.8645, 0.4362], ["B", 0.0119, 0.7791, 0.572], ["O", 0.452, 0.9859, 0.4665], ["O", 0.8908, 0.195, 0.916], ["B", 0.8908, 0.1688, 0.7374], ["B", 0.2976, 0.5355, 0.7157], ["B", 0.393, 0.8319, 0.6987], ["O", 0.3798, 0.0279, 0.8888], ["O", 0.0577, 0.8616, 0.6479], ["O", 0.4881, 0.7682, 0.8011], ["B", 0.604, 0.3172, 0.9057], ["B", 0.332, 0.2718, 0.9041], ["O", 0.5858, 0.1108, 0.9777], ["O", 0.105, 0.4798, 0.8747], ["O", 0.4407, 0.8821, 0.5648], ["B", 0.9883, 0.2482, 0.9247], ["O", 0.9, 0.7833, 0.5762], ["O", 0.6332, 0.3128, 0.4856], ["B", 0.4276, 0.5265, 0.4955], ["B", 0.7747, 0.0082, 0.727], ["O", 0.5547, 0.2199, 0.7144], ["O", 0.1642, 0.6469, 0.8489], ["B", 0.4533, 0.7732, 0.5715], ["B", 0.1597, 0.0604, 0.4609], ["O", 0.436, 0.396, 0.9671], ["B", 0.6563, 0.7614, 0.5917], ["O", 0.4861, 0.3169, 0.7657]]}, "structure_after_r2scan": {"lattice_angstrom": [[12.219, 0.0, 0.0], [0.0, 12.219, 0.0], [0.0, 0.0, 36.572]], "sites_fractional": [["In", 0.9882, 0.9904, 0.4083], ["In", 0.2243, 0.283, 0.4213], ["In", 0.0132, 0.545, 0.4158], ["In", 0.2177, 0.7452, 0.4267], ["In", 0.448, 0.9669, 0.4104], ["In", 0.7345, 0.3581, 0.4414], ["In", 0.4919, 0.5198, 0.4179], ["In", 0.7521, 0.7704, 0.414], ["As", 0.1055, 0.3855, 0.3733], ["As", 0.3527, 0.1364, 0.3801], ["As", 0.128, 0.8688, 0.3729], ["As", 0.3615, 0.6393, 0.3776], ["As", 0.6184, 0.379, 0.3812], ["As", 0.8605, 0.1435, 0.3826], ["As", 0.6154, 0.8848, 0.3749], ["As", 0.8702, 0.6381, 0.373], ["In", 0.9911, 0.2415, 0.3353], ["In", 0.2475, 0.0016, 0.3337], ["In", 0.0021, 0.7521, 0.3316], ["In", 0.2493, 0.5003, 0.3353], ["In", 0.4939, 0.2414, 0.3364], ["In", 0.7574, 0.0122, 0.3361], ["In", 0.4983, 0.7474, 0.3344], ["In", 0.7492, 0.4988, 0.3353], ["As", 0.125, 0.125, 0.2923], ["As", 0.375, 0.375, 0.2923], ["As", 0.125, 0.625, 0.2923], ["As", 0.375, 0.875, 0.2923], ["As", 0.625, 0.125, 0.2923], ["As", 0.875, 0.375, 0.2923], ["As", 0.625, 0.625, 0.2923], ["As", 0.875, 0.875, 0.2923], ["In", 0.0, 0.0, 0.2506], ["In", 0.25, 0.25, 0.2506], ["In", 0.0, 0.5, 0.2506], ["In", 0.25, 0.75, 0.2506], ["In", 0.5, 0.0, 0.2506], ["In", 0.75, 0.25, 0.2506], ["In", 0.5, 0.5, 0.2506], ["In", 0.75, 0.75, 0.2506], ["As", 0.125, 0.375, 0.2088], ["As", 0.375, 0.125, 0.2088], ["As", 0.125, 0.875, 0.2088], ["As", 0.375, 0.625, 0.2088], ["As", 0.625, 0.375, 0.2088], ["As", 0.875, 0.125, 0.2088], ["As", 0.625, 0.875, 0.2088], ["As", 0.875, 0.625, 0.2088], ["In", 0.0, 0.25, 0.1671], ["In", 0.25, 0.0, 0.1671], ["In", 0.0, 0.75, 0.1671], ["In", 0.25, 0.5, 0.1671], ["In", 0.5, 0.25, 0.1671], ["In", 0.75, 0.0, 0.1671], ["In", 0.5, 0.75, 0.1671], ["In", 0.75, 0.5, 0.1671], ["As", 0.125, 0.125, 0.1253], ["As", 0.375, 0.375, 0.1253], ["As", 0.125, 0.625, 0.1253], ["As", 0.375, 0.875, 0.1253], ["As", 0.625, 0.125, 0.1253], ["As", 0.875, 0.375, 0.1253], ["As", 0.625, 0.625, 0.1253], ["As", 0.875, 0.875, 0.1253], ["In", 0.0073, 0.9899, 0.0847], ["In", 0.2486, 0.2508, 0.0829], ["In", 0.0066, 0.4938, 0.0817], ["In", 0.2509, 0.7488, 0.0832], ["In", 0.5008, 0.0008, 0.0825], ["In", 0.7453, 0.2552, 0.0855], ["In", 0.4999, 0.5011, 0.0832], ["In", 0.7543, 0.7481, 0.0821], ["As", 0.118, 0.3565, 0.0384], ["As", 0.3795, 0.1331, 0.0407], ["As", 0.1295, 0.8721, 0.0382], ["As", 0.3738, 0.6231, 0.0402], ["As", 0.6257, 0.3778, 0.0408], ["As", 0.8824, 0.1284, 0.0511], ["As", 0.6298, 0.8773, 0.0389], ["As", 0.8895, 0.6294, 0.0405], ["In", 0.9556, 0.2464, 0.9959], ["In", 0.2589, 0.0038, 0.9999], ["In", 0.0448, 0.714, 0.9964], ["In", 0.2588, 0.4757, 0.0025], ["In", 0.5079, 0.2541, 0.9965], ["In", 0.7308, 0.0487, 0.0084], ["In", 0.4779, 0.7734, 0.0015], ["In", 0.7785, 0.4831, 0.0034], ["B", 0.4004, 0.389, 0.9349], ["O", 0.1484, 0.1816, 0.4625], ["O", 0.5271, 0.3568, 0.833], ["O", 0.9546, 0.3815, 0.6379], ["O", 0.4621, 0.235, 0.5991], ["O", 0.0467, 0.5467, 0.6505], ["O", 0.4985, 0.4017, 0.9167], ["B", 0.7986, 0.8798, 0.5726], ["O", 0.7009, 0.0915, 0.925], ["B", 0.7991, 0.1341, 0.9351], ["B", 0.1191, 0.9179, 0.9175], ["B", 0.0442, 0.4047, 0.9024], ["B", 0.7285, 0.6957, 0.8135], ["B", 0.2585, 0.7274, 0.6823], ["O", 0.9915, 0.3096, 0.8975], ["B", 0.5817, 0.0622, 0.7633], ["O", 0.0562, 0.8868, 0.5784], ["O", 0.7177, 0.3994, 0.6483], ["B", 0.0422, 0.4363, 0.6532], ["O", 0.4957, 0.5012, 0.4821], ["O", 0.8741, 0.1029, 0.7428], ["O", 0.4677, 0.8353, 0.7129], ["B", 0.3432, 0.5309, 0.7799], ["B", 0.6163, 0.6191, 0.9559], ["O", 0.2676, 0.6047, 0.7903], ["O", 0.3528, 0.8657, 0.9768], ["O", 0.3226, 0.9504, 0.7298], ["O", 0.5493, 0.9573, 0.7568], ["B", 0.6274, 0.4491, 0.6632], ["O", 0.2557, 0.4924, 0.6883], ["O", 0.9358, 0.9862, 0.8304], ["B", 0.0866, 0.2444, 0.4949], ["O", 0.7567, 0.7592, 0.7166], ["O", 0.5394, 0.259, 0.5407], ["O", 0.6167, 0.7019, 0.8188], ["B", 0.0209, 0.2153, 0.6977], ["O", 0.0769, 0.4466, 0.9362], ["O", 0.1106, 0.8965, 0.8181], ["B", 0.13, 0.702, 0.5326], ["O", 0.7744, 0.9366, 0.7355], ["O", 0.5094, 0.1391, 0.7753], ["B", 0.6232, 0.3142, 0.8452], ["B", 0.6119, 0.4804, 0.5698], ["O", 0.3078, 0.3576, 0.9158], ["O", 0.177, 0.6921, 0.6597], ["B", 0.2059, 0.0833, 0.5983], ["O", 0.6571, 0.5618, 0.5903], ["B", 0.2057, 0.2183, 0.5508], ["O", 0.2976, 0.7313, 0.8389], ["O", 0.8387, 0.1501, 0.8261], ["O", 0.5452, 0.1656, 0.4837], ["O", 0.8604, 0.284, 0.4796], ["O", 0.3065, 0.2538, 0.5627], ["O", 0.4075, 0.4785, 0.8054], ["O", 0.326, 0.5857, 0.4726], ["B", 0.5798, 0.2839, 0.6928], ["B", 0.3664, 0.8149, 0.8237], ["O", 0.1149, 0.171, 0.7104], ["O", 0.2183, 0.6423, 0.5432], ["O", 0.9659, 0.7346, 0.9493], ["O", 0.6208, 0.4882, 0.5333], ["O", 0.4073, 0.598, 0.5313], ["O", 0.4067, 0.2018, 0.8986], ["B", 0.966, 0.8265, 0.6657], ["B", 0.7112, 0.7422, 0.7498], ["B", 0.2639, 0.0317, 0.7459], ["O", 0.768, 0.7004, 0.778], ["O", 0.541, 0.6898, 0.9559], ["O", 0.1173, 0.3721, 0.671], ["B", 0.2012, 0.9325, 0.7993], ["O", 0.4594, 0.0499, 0.5281], ["B", 0.4877, 0.0737, 0.4932], ["B", 0.8919, 0.7345, 0.8531], ["O", 0.2565, 0.3093, 0.7105], ["O", 0.8872, 0.3877, 0.9808], ["B", 0.327, 0.6598, 0.5488], ["B", 0.0963, 0.2192, 0.8061], ["B", 0.2164, 0.2078, 0.7196], ["B", 0.5656, 0.2554, 0.5052], ["B", 0.8134, 0.017, 0.5227], ["O", 0.9498, 0.2674, 0.722], ["O", 0.69, 0.5057, 0.4726], ["O", 0.9203, 0.711, 0.8882], ["O", 0.6888, 0.0936, 0.7593], ["O", 0.9564, 0.8296, 0.4913], ["O", 0.1566, 0.0032, 0.6178], ["B", 0.6034, 0.462, 0.4971], ["B", 0.7307, 0.2887, 0.6517], ["O", 0.9876, 0.7179, 0.6705], ["B", 0.4708, 0.3867, 0.8024], ["O", 0.5136, 0.0598, 0.9243], ["O", 0.8107, 0.1281, 0.5147], ["O", 0.0358, 0.8583, 0.9034], ["B", 0.0032, 0.8961, 0.8266], ["O", 0.8047, 0.9479, 0.4934], ["B", 0.2427, 0.6487, 0.8242], ["O", 0.3657, 0.8414, 0.9121], ["B", 0.9439, 0.3564, 0.4669], ["O", 0.0913, 0.994, 0.453], ["B", 0.9782, 0.767, 0.9144], ["O", 0.2518, 0.0964, 0.9539], ["O", 0.9975, 0.1743, 0.5066], ["O", 0.5985, 0.7693, 0.7571], ["B", 0.0733, 0.6507, 0.6605], ["O", 0.1541, 0.5891, 0.9722], ["B", 0.7949, 0.2382, 0.8082], ["B", 0.0387, 0.7685, 0.4761], ["O", 0.9027, 0.4324, 0.4436], ["B", 0.1936, 0.105, 0.9224], ["O", 0.8161, 0.9822, 0.5575], ["B", 0.5314, 0.8613, 0.7413], ["B", 0.9234, 0.2755, 0.6451], ["B", 0.4175, 0.946, 0.5352], ["O", 0.9502, 0.7975, 0.8298], ["B", 0.6539, 0.6057, 0.6247], ["O", 0.6949, 0.8612, 0.5849], ["B", 0.123, 0.5603, 0.873], ["O", 0.356, 0.8911, 0.5103], ["O", 0.1481, 0.6063, 0.907], ["O", 0.6918, 0.5501, 0.9578], ["O", 0.8404, 0.2723, 0.7754], ["B", 0.2685, 0.5146, 0.4492], ["O", 0.13, 0.7432, 0.4975], ["B", 0.8911, 0.1921, 0.5014], ["B", 0.3929, 0.9045, 0.882], ["O", 0.2982, 0.8316, 0.6797], ["O", 0.3582, 0.7351, 0.5737], ["O", 0.56, 0.3953, 0.5876], ["O", 0.7727, 0.6817, 0.462], ["O", 0.5331, 0.7589, 0.5994], ["O", 0.2687, 0.0356, 0.4763], ["O", 0.6946, 0.7107, 0.6273], ["B", 0.5203, 0.2985, 0.575], ["O", 0.0429, 0.7306, 0.4412], ["O", 0.3135, 0.4152, 0.4417], ["O", 0.356, 0.5087, 0.7436], ["O", 0.1786, 0.5638, 0.4344], ["B", 0.2113, 0.3909, 0.6906], ["O", 0.5606, 0.3937, 0.687], ["O", 0.212, 0.194, 0.8998], ["O", 0.3031, 0.8987, 0.8055], ["B", 0.6912, 0.6111, 0.4564], ["O", 0.9909, 0.2024, 0.6621], ["O", 0.6571, 0.2295, 0.672], ["O", 0.8199, 0.2393, 0.637], ["O", 0.7947, 0.6862, 0.8423], ["B", 0.1237, 0.5482, 0.938], ["B", 0.5465, 0.7437, 0.7941], ["O", 0.1627, 0.2717, 0.5222], ["O", 0.0348, 0.1519, 0.8243], ["B", 0.5998, 0.118, 0.942], ["O", 0.7064, 0.2936, 0.821], ["O", 0.3093, 0.1165, 0.609], ["B", 0.8764, 0.8866, 0.4732], ["O", 0.6123, 0.6358, 0.4307], ["O", 0.8201, 0.1448, 0.9719], ["O", 0.5786, 0.2453, 0.9418], ["B", 0.3058, 0.8588, 0.9422], ["B", 0.9361, 0.0962, 0.8268], ["B", 0.0764, 0.9276, 0.6125], ["B", 0.4314, 0.091, 0.9024], ["O", 0.8862, 0.8775, 0.6861], ["O", 0.193, 0.8702, 0.942], ["O", 0.1549, 0.2813, 0.7887], ["O", 0.6105, 0.556, 0.6549], ["O", 0.1261, 0.0244, 0.9082], ["B", 0.5026, 0.2346, 0.7554], ["O", 0.332, 0.8702, 0.4436], ["O", 0.6341, 0.2972, 0.8822], ["O", 0.2874, 0.1362, 0.735], ["B", 0.8106, 0.8575, 0.7117], ["O", 0.3037, 0.6652, 0.7097], ["B", 0.3599, 0.1995, 0.5904], ["O", 0.0488, 0.3443, 0.476], ["B", 0.341, 0.9424, 0.4753], ["O", 0.4355, 0.8603, 0.8519], ["O", 0.0334, 0.1982, 0.9494], ["O", 0.1553, 0.133, 0.569], ["O", 0.0378, 0.7107, 0.5536], ["O", 0.1864, 0.0101, 0.7718], ["O", 0.8667, 0.8898, 0.4357], ["B", 0.9895, 0.8017, 0.568], ["O", 0.4586, 0.9998, 0.4666], ["O", 0.8761, 0.1654, 0.9103], ["B", 0.8876, 0.2156, 0.7475], ["B", 0.3058, 0.5545, 0.7144], ["B", 0.3615, 0.8743, 0.7074], ["O", 0.3714, 0.0159, 0.8839], ["O", 0.0201, 0.8917, 0.6421], ["O", 0.4441, 0.7714, 0.794], ["B", 0.5678, 0.3141, 0.9117], ["B", 0.3067, 0.2504, 0.9037], ["O", 0.5902, 0.102, 0.9826], ["O", 0.0645, 0.4651, 0.8718], ["O", 0.4504, 0.9042, 0.5678], ["B", 0.9696, 0.2231, 0.9204], ["O", 0.8787, 0.8026, 0.5741], ["O", 0.6134, 0.3421, 0.4871], ["B", 0.4094, 0.5599, 0.4965], ["B", 0.7805, 0.044, 0.7455], ["O", 0.5296, 0.2247, 0.7191], ["O", 0.1531, 0.6036, 0.841], ["B", 0.448, 0.799, 0.5798], ["B", 0.1681, 0.0643, 0.4641], ["O", 0.3938, 0.3998, 0.9725], ["B", 0.6433, 0.7797, 0.6035], ["O", 0.4751, 0.3318, 0.77]]}, "definitions": "The barrier for holes is the channel's valence edge less the insulator's, and that for electrons is the insulator's conduction edge less the channel's. By our own rule, the glass's valence edge passes over one filled level for every 20 anions, which in oxides usually puts it 0.2 to 0.7 eV under the highest, and with nitrogen can put it further. Its conduction edge passes over up to as many empty levels that are spread over fewer than ten atoms.", "run_times": ["r²SCAN and HSE06 on the channel's crystal in our DFT code (8 atoms): 52 s on 16 vCPUs (AMD EPYC).", "melt, quench and vibrations of the glass with PET-MAD, 6 runs (130 atoms): 1,594 to 1,760 s each on 4 vCPUs (Intel Xeon).", "r²SCAN relaxation of the glass in our DFT code, 6 runs (130 atoms): 505 to 1,236 s each on 16 vCPUs (AMD EPYC, Intel Xeon).", "levels of the glass in our DFT code, once with HSE06 and twice with dielectric-dependent PBE0, 6 runs (130 atoms): 222 to 370 s each on 16 vCPUs (AMD EPYC, Intel Xeon).", "melt and quench of the insulator on the channel with PET-MAD, 10 runs (295 atoms): 1,273 to 2,359 s each on 16 vCPUs (AMD EPYC, Intel Xeon).", "r²SCAN relaxation of the stack in our DFT code, 10 runs (295 atoms): 361 to 759 s each on 16 vCPUs (Intel Xeon)."]}